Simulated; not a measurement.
{"material": "Pm-3m NiAl(110) on P4₂/mnm TaO₂(100)", "family": "joints between two conductors", "design": {"substrate": "TaO2", "film": "NiAl", "fit": 1}, "method": "One abrupt interface between two stoichiometric slabs in vacuum, at 0 K, with the film strained to the substrate. Indices are on the axes of each space group's standard setting. Each crystal was relaxed beforehand in r²SCAN+rVV10 in VASP. The learned potential PET-MAD ranked its faces and endings, and with D3 chose the arrangement, and but for magnetic metals and some other magnets set the film's thinning and inner displacements and each slab's far face, which DFT holds as they are. r²SCAN+rVV10 in our DFT code (PAW, 480 eV, dipole correction) relaxed up to 6 Å on each side of the interface, and the same atoms of each slab alone, for up to three pairs of endings. The values are those of the pair with the highest work of separation less the cost of its two cuts, which is the potential's less what the bare slabs gain in DFT.", "check_against_measurements": {"summary": "The works were compared with published values for 30 pairs. The 6 pairs of solid elements, whose values rest on estimated surface energies, were 0.27 J/m² off (root mean square), but the 24 of a metal on a carbide, nitride or boride, mostly measured as liquid drops and then raised by 28% (the median by which the solid metals' calculated surface energies exceed their liquids' measured surface tensions), were 1.3 J/m² too high on average, and their differences hardly beat predicting none (1.15 against 1.26 J/m²). The work functions of 41 faces, nearly all of elements, were 0.31 eV off, and 0.11 eV too low on average. Works between other compounds, and the distance, are unchecked. About a fifth of the library was added after this comparison: most of its magnets, ordered alloys and semimetals, every crystal of over 24 atoms, and those with Pr, Nd or a noble gas.", "properties": {"work of separation": {"bar": "missed, with an error in a change of 1.18 J/m², against a bar of 0.45 and 1.44 for predicting no change", "least_change_taken_as_resolved": "1.45 J/m²"}, "contact potential": {"bar": "missed, with an error in a change of 0.41 eV, against a bar of 0.30 and 0.82 for predicting no change", "least_change_taken_as_resolved": "0.45 eV"}}}, "warnings": ["Nothing tests how far the two crystals would react in time, or whether this interface could be grown. Other faces, endings or oxygen contents can give very different values."], "substrate": {"formula": "TaO2", "space_group": "P4_2/mnm", "lattice_lengths_A": [4.948, 4.948, 2.853], "face": "(100)", "cells_in_the_ending": 1, "outer_planes_before_relaxing": "O, Ta at 1.1 Å, O at 2.1 Å, O at 2.5 Å", "on_the_relaxed_bare_face": "each element's outermost atom lies at a depth of 0.0 Å for O and 1.4 Å for Ta", "bare_work_function_eV": 4.44}, "film": {"formula": "NiAl", "space_group": "Pm-3m", "lattice_lengths_A": [2.857, 2.857, 2.857], "face": "(110)", "cells_in_the_ending": 1, "outer_planes_before_relaxing": "NiAl, NiAl at 2.0 Å", "on_the_relaxed_bare_face": "each element's outermost atom lies at a depth of 0.0 Å for Al and 0.2 Å for Ni", "note": "The lattice lengths are the unstrained crystal's, and the bare levels the strained film's.", "bare_work_function_eV": 4.95}, "fit": "6 cells of NiAl(110) on 5 of TaO₂(100), with [1-11] along [010], in 70.6 Å² and 147 atoms; the film is strained by +1.9% and +0.0% in the plane and −0.5% along its normal", "values": {"work_of_separation_J_per_m2": 1.35, "shortest_distance_across_A": 1.85, "contact_potential_eV": 0.51}, "standard_errors": {}, "definitions": {"work_of_separation_J_per_m2": "The energy to part the interface into two relaxed slabs, with the film still strained.", "shortest_distance_across_A": "The shortest distance between an atom of the substrate and one of the film.", "contact_potential_eV": "The film's work function less the substrate's, on the bare faces that join."}, "search": ["the learned potential PET-MAD, with D3's dispersion, relaxed 32 placings, and has a work of separation of 1.23 J/m² for this one", "TaO₂ ends, before relaxing and in one cell of its face, in O, Ta at 1.1 Å, O at 2.1 Å, O at 2.5 Å", "NiAl ends, before relaxing and in one cell of its face, in NiAl, NiAl at 2.0 Å"], "other_endings": [], "bonding": "shortest distance across 1.85 Å (Al–O, the film's atom first); contacts within 1.17 times their covalent radii and 0.7 Å of both atoms' shortest: Al–O 5.7 per nm² at 1.85–1.89 Å, Ni–O 4.2 per nm² at 1.90–2.18 Å, Ni–Ta 7.1 per nm² at 2.53–3.08 Å, Al–Ta 4.2 per nm² at 2.82–2.90 Å", "structure": {"cell_A": [[0.0, 4.948, 0.0], [-14.267, 0.0, 0.0], [0.0, 0.0, 38.4]], "symbols": "O Ta O O Ta O O Ta O O Ta O O Ta O O Ta O O Ta O O Ta O O Ta O O Ta O O Ta O O Ta O O Ta O O Ta O O Ta O O Ta O O Ta O O Ta O O Ta O O Ta O O Ta O O Ta O O Ta O O Ta O O Ta O Ni Al Ni Al Ni Al Ni Al Ni Al Ni Al Ni Al Ni Al Ni Al Ni Al Ni Al Ni Al Ni Al Ni Al Ni Al Ni Al Ni Al Ni Al Ni Al Ni Al Ni Al Ni Al Ni Al Ni Al Ni Al Ni Al Ni Al Ni Al Ni Al Ni Al Ni Al Ni Al Ni Al Ni Al Ni Al Ni Al", "substrate_atoms": 75, "positions_from_the_learned_potential_A": [[-9.98, 0.39, 7.53], [-11.41, 4.9, 8.77], [-9.98, 3.62, 9.46], [-11.42, 1.28, 10.12], [-9.99, 2.45, 11.15], [-11.42, 3.62, 12.12], [-9.99, 1.1, 12.57], [-11.41, 0.0, 13.61], [-9.98, 3.81, 14.51], [-11.44, 1.46, 15.03], [-9.99, 2.5, 16.04], [-11.4, 3.59, 16.85], [-9.91, 1.04, 17.33], [-11.19, 0.01, 18.52], [-9.97, 3.46, 18.92], [-7.13, 0.39, 7.53], [-8.56, 4.9, 8.77], [-7.13, 3.62, 9.46], [-8.56, 1.28, 10.12], [-7.13, 2.45, 11.15], [-8.56, 3.62, 12.12], [-7.14, 1.1, 12.57], [-8.56, 0.0, 13.61], [-7.15, 3.78, 14.49], [-8.57, 1.44, 14.99], [-7.02, 2.47, 16.02], [-8.55, 3.59, 16.82], [-7.2, 1.14, 17.46], [-8.57, 4.91, 18.5], [-7.19, 3.53, 19.21], [-4.28, 0.39, 7.53], [-5.7, 4.9, 8.77], [-4.28, 3.62, 9.46], [-5.71, 1.28, 10.12], [-4.28, 2.45, 11.15], [-5.71, 3.62, 12.12], [-4.28, 1.1, 12.57], [-5.71, 0.0, 13.61], [-4.27, 3.82, 14.6], [-5.63, 1.37, 15.02], [-4.34, 2.46, 16.19], [-5.79, 3.76, 16.85], [-4.32, 0.99, 17.58], [-5.88, 0.03, 18.55], [-4.53, 3.43, 18.86], [-1.42, 0.39, 7.53], [-2.85, 4.9, 8.77], [-1.42, 3.62, 9.46], [-2.86, 1.28, 10.12], [-1.43, 2.45, 11.15], [-2.86, 3.62, 12.12], [-1.43, 1.1, 12.57], [-2.85, 0.0, 13.61], [-1.42, 3.83, 14.6], [-2.84, 1.43, 15.11], [-1.36, 2.47, 16.17], [-2.82, 3.58, 17.0], [-1.7, 1.13, 17.67], [-3.01, 4.77, 18.69], [-1.2, 3.99, 19.13], [-12.84, 0.39, 7.53], [-14.26, 4.9, 8.77], [-12.84, 3.62, 9.46], [-0.0, 1.28, 10.12], [-12.84, 2.45, 11.15], [-0.0, 3.62, 12.12], [-12.84, 1.1, 12.57], [0.0, 0.0, 13.61], [-12.84, 3.83, 14.56], [-0.02, 1.41, 14.98], [-12.98, 2.51, 16.11], [-14.25, 3.88, 16.92], [-12.54, 1.17, 17.52], [-14.23, 0.44, 18.31], [-12.8, 3.95, 19.17], [-11.12, 1.99, 30.73], [-13.5, 1.16, 30.87], [-12.31, 0.33, 28.77], [-12.31, 2.81, 28.83], [-11.12, 1.98, 26.82], [-13.5, 1.16, 26.81], [-12.28, 0.31, 24.8], [-12.28, 2.79, 24.77], [-11.11, 2.02, 22.63], [-13.48, 1.12, 22.84], [-12.52, 0.38, 20.74], [-12.47, 2.74, 20.55], [-13.49, 3.64, 30.73], [-1.61, 2.81, 30.87], [-0.42, 1.98, 28.77], [-0.42, 4.46, 28.83], [-13.5, 3.63, 26.82], [-1.61, 2.81, 26.81], [-0.38, 1.94, 24.83], [-0.37, 4.41, 24.83], [-13.47, 3.59, 22.69], [-1.56, 2.76, 22.9], [-0.4, 1.81, 20.93], [-0.64, 4.36, 20.88], [-3.98, 1.99, 30.73], [-6.36, 1.16, 30.87], [-5.17, 0.33, 28.77], [-5.17, 2.81, 28.83], [-3.99, 1.98, 26.82], [-6.36, 1.16, 26.81], [-5.23, 0.38, 24.86], [-5.21, 2.83, 24.85], [-4.02, 2.05, 22.91], [-6.37, 1.16, 22.8], [-5.02, 0.43, 20.91], [-5.0, 2.8, 20.55], [-1.6, 0.34, 30.73], [-3.98, 4.46, 30.87], [-2.8, 3.63, 28.77], [-2.8, 1.16, 28.83], [-1.61, 0.33, 26.82], [-3.99, 4.46, 26.81], [-2.78, 3.64, 24.84], [-2.8, 1.18, 24.87], [-1.61, 0.31, 22.95], [-4.04, 4.55, 22.99], [-2.92, 3.75, 21.22], [-2.76, 1.28, 20.99], [-6.36, 3.64, 30.73], [-8.74, 2.81, 30.87], [-7.55, 1.98, 28.77], [-7.55, 4.46, 28.83], [-6.36, 3.63, 26.82], [-8.74, 2.81, 26.81], [-7.59, 1.98, 24.76], [-7.57, 4.45, 24.77], [-6.29, 3.59, 22.75], [-8.72, 2.78, 22.7], [-7.29, 1.73, 20.6], [-7.41, 4.37, 20.9], [-8.74, 0.34, 30.73], [-11.12, 4.46, 30.87], [-9.93, 3.63, 28.77], [-9.93, 1.16, 28.83], [-8.74, 0.33, 26.82], [-11.12, 4.46, 26.81], [-9.92, 3.64, 24.77], [-9.94, 1.17, 24.76], [-8.79, 0.33, 22.73], [-11.15, 4.49, 22.73], [-9.93, 3.79, 20.81], [-9.86, 1.31, 20.63]], "relaxed_positions_A": [[-9.98, 0.39, 7.53], [-11.41, 4.9, 8.77], [-9.98, 3.62, 9.46], [-11.42, 1.28, 10.12], [-9.99, 2.45, 11.15], [-11.42, 3.62, 12.12], [-9.99, 1.1, 12.57], [-11.41, 0.0, 13.61], [-9.98, 3.83, 14.54], [-11.44, 1.44, 15.0], [-10.04, 2.48, 16.06], [-11.4, 3.61, 16.9], [-9.91, 1.03, 17.35], [-11.18, -0.01, 18.57], [-9.97, 3.45, 19.02], [-7.13, 0.39, 7.53], [-8.56, 4.9, 8.77], [-7.13, 3.62, 9.46], [-8.56, 1.28, 10.12], [-7.13, 2.45, 11.15], [-8.56, 3.62, 12.12], [-7.14, 1.1, 12.57], [-8.56, 0.0, 13.61], [-7.15, 3.81, 14.52], [-8.62, 1.43, 14.98], [-7.03, 2.43, 16.03], [-8.55, 3.52, 16.87], [-7.2, 1.09, 17.41], [-8.55, 4.89, 18.5], [-7.2, 3.5, 19.31], [-4.28, 0.39, 7.53], [-5.7, 4.9, 8.77], [-4.28, 3.62, 9.46], [-5.71, 1.28, 10.12], [-4.28, 2.45, 11.15], [-5.71, 3.62, 12.12], [-4.28, 1.1, 12.57], [-5.71, 0.0, 13.61], [-4.27, 3.84, 14.62], [-5.58, 1.4, 14.97], [-4.33, 2.44, 16.16], [-5.78, 3.67, 16.92], [-4.35, 0.98, 17.57], [-5.89, 0.03, 18.62], [-4.52, 3.42, 18.97], [-1.42, 0.39, 7.53], [-2.85, 4.9, 8.77], [-1.42, 3.62, 9.46], [-2.86, 1.28, 10.12], [-1.43, 2.45, 11.15], [-2.86, 3.62, 12.12], [-1.43, 1.1, 12.57], [-2.85, 0.0, 13.61], [-1.43, 3.85, 14.59], [-2.84, 1.42, 15.06], [-1.31, 2.46, 16.17], [-2.83, 3.55, 17.03], [-1.75, 1.09, 17.61], [-3.04, 4.74, 18.66], [-1.23, 4.06, 19.15], [-12.84, 0.39, 7.53], [-14.26, 4.9, 8.77], [-12.84, 3.62, 9.46], [-0.0, 1.28, 10.12], [-12.84, 2.45, 11.15], [-0.0, 3.62, 12.12], [-12.84, 1.1, 12.57], [0.0, 0.0, 13.61], [-12.84, 3.84, 14.57], [-0.02, 1.38, 14.96], [-12.99, 2.48, 16.12], [-14.23, 3.92, 16.94], [-12.53, 1.15, 17.55], [-14.27, 0.46, 18.21], [-12.8, 3.98, 19.24], [-11.08, 2.0, 30.8], [-13.46, 1.17, 30.93], [-12.27, 0.34, 28.84], [-12.27, 2.82, 28.89], [-11.08, 1.99, 26.88], [-13.46, 1.17, 26.88], [-12.26, 0.32, 24.87], [-12.26, 2.8, 24.83], [-11.1, 2.02, 22.73], [-13.44, 1.12, 22.91], [-12.36, 0.42, 20.8], [-12.41, 2.79, 20.65], [-13.46, 3.65, 30.8], [-1.57, 2.82, 30.93], [-0.38, 1.99, 28.84], [-0.38, 4.47, 28.89], [-13.46, 3.64, 26.88], [-1.57, 2.82, 26.88], [-0.36, 1.94, 24.9], [-0.34, 4.41, 24.88], [-13.43, 3.6, 22.73], [-1.51, 2.75, 22.92], [-0.31, 1.75, 20.96], [-0.58, 4.31, 20.86], [-3.95, 2.0, 30.8], [-6.33, 1.17, 30.93], [-5.14, 0.34, 28.84], [-5.14, 2.82, 28.89], [-3.95, 1.99, 26.88], [-6.33, 1.17, 26.88], [-5.19, 0.4, 24.91], [-5.17, 2.85, 24.9], [-4.0, 2.08, 22.93], [-6.36, 1.16, 22.82], [-5.01, 0.43, 20.95], [-4.98, 2.8, 20.64], [-1.57, 0.35, 30.8], [-3.95, 4.47, 30.93], [-2.76, 3.64, 28.84], [-2.76, 1.17, 28.89], [-1.57, 0.34, 26.88], [-3.95, 4.47, 26.88], [-2.75, 3.63, 24.87], [-2.76, 1.17, 24.91], [-1.54, 0.28, 22.97], [-4.0, 4.56, 23.02], [-2.88, 3.75, 21.24], [-2.71, 1.27, 21.03], [-6.32, 3.65, 30.8], [-8.7, 2.82, 30.93], [-7.52, 1.99, 28.84], [-7.52, 4.47, 28.89], [-6.33, 3.64, 26.88], [-8.71, 2.82, 26.88], [-7.54, 1.97, 24.82], [-7.53, 4.45, 24.83], [-6.26, 3.59, 22.81], [-8.7, 2.78, 22.78], [-7.27, 1.7, 20.53], [-7.43, 4.35, 20.96], [-8.7, 0.35, 30.8], [-11.08, 4.47, 30.93], [-9.89, 3.64, 28.84], [-9.89, 1.17, 28.89], [-8.71, 0.34, 26.88], [-11.08, 4.47, 26.88], [-9.9, 3.65, 24.86], [-9.91, 1.18, 24.83], [-8.76, 0.31, 22.81], [-11.11, 4.49, 22.82], [-9.94, 3.75, 20.89], [-9.83, 1.26, 20.74]], "largest_force_eV_per_A": 0.05}, "run_times": ["structure search with the learned potential PET-MAD and D3 (147 atoms): 326 s on 16 vCPUs (AMD EPYC).", "r²SCAN+rVV10 relaxation of a slab in our DFT code, 3 runs (72 to 147 atoms): 61 to 607 s each on 16 vCPUs (AMD EPYC).", "r²SCAN+rVV10 single point of a slab in our DFT code, 3 runs (72 to 147 atoms): 62 to 246 s each on 16 vCPUs (AMD EPYC)."]}